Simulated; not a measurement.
{"formula": "NiGeO3", "space_group": "R-3", "property": "orbital make-up of the electronic states", "method": {"name": "r²SCAN+U (U = 2.4 eV on Ni), with Löwdin's projections of the states", "program": "our DFT code", "known_error": "In our tests on eleven compounds of Cr to Ni, VASP's U, which acts on other orbitals than our DFT code's, gave the d states 1 to 9 points more of the valence edge, in one made the lowest empty state another band's, and moved the d states' centre up by up to 0.4 eV and the anion's p down by up to 0.6 in the five where those were compared, while another choice of orbitals often changes a share by 10 to 60% of itself."}, "notes": ["Our DFT code projects the states on free atoms' orbitals, made orthogonal by Löwdin's method, and our own script averages over energy, so counts and shares are approximate.", "A shell's centre is the mean energy of the middle 80% of its filled states, over all its element's atoms, and its marks are the means around their 10% and 90% points. Its count includes its share of the bonds, so a formally empty shell has one too.", "What a shell has below the lowest energy that is counted, as in the 2s bands of N, O and F, is left out, so its count can be short.", "Energies are from the valence-band top, and states are counted down to −12 eV, or −17 for Ge 4s. A shell may have gaps between its marks, so its centre is a mean and needn't be a level. Weight in a distant band can pull a mark far out, and the centre too.", "The U lowers the filled states of the shell that it acts on and raises the empty ones, so these figures depend on its size.", "The shares of the highest filled and the lowest empty state are means over any states that are degenerate with them. Those within 0.3 eV can differ, since a flatter band nearby can outweigh that state.", "The remaining notes are on the crystal's structure and ground state.", "In our tests on oxides of divalent Mn or Ni, the gap in r²SCAN with a U was mostly too narrow, by up to 1.8 eV.", "r²SCAN+U can choose the wrong magnetic order, or give one to a crystal that really has none."], "caution": "Some of these results are doubtful; see the notes after them.", "structure": {"cell": {"a": 4.929, "c": 13.74}, "sites": [["Ni", "6c", 0, 0, 0.1448], ["Ge", "6c", 0, 0, 0.3468], ["O", "18f", 0.0185, 0.3735, 0.9231]], "relaxed_in": "r²SCAN+U (U = 2.4 eV on Ni)", "starting_structure": "a calculated one from the Alexandria database"}, "values": {"filled_shells": {"Ni 3d": {"electrons_per_atom": 8.2, "centre_eV": -2.3, "lower_mark_eV": -4.9, "upper_mark_eV": -0.6}, "Ge 4s": {"electrons_per_atom": 0.6, "centre_eV": -7.73, "lower_mark_eV": -8.7, "upper_mark_eV": -4.2}, "Ge 4p": {"electrons_per_atom": 0.9, "centre_eV": -4.76, "lower_mark_eV": -6.3, "upper_mark_eV": -2.0}, "O 2p": {"electrons_per_atom": 5.1, "centre_eV": -2.99, "lower_mark_eV": -6.5, "upper_mark_eV": -0.5}}, "shares_within_0.3_eV_of_the_valence_band_top_percent": {"O 2p": 70, "Ni 3d": 28, "the rest": 2}, "shares_within_0.3_eV_of_the_conduction_band_bottom_percent": {"Ge 4s": 28, "O 2p": 9, "Ni 3d": 4, "Ge 4p": 1, "the rest": 59}, "shares_of_the_highest_filled_state_percent": {"O 2p": 75, "Ni 3d": 24, "the rest": 1}, "shares_of_the_lowest_empty_state_percent": {"Ge 4s": 29, "O 2p": 6, "the rest": 65}}, "ground_state": {"method": "r²SCAN+U", "program": "our DFT code", "energy_above_hull_meV_per_atom": 25, "magnetic_order": "antiferromagnetic"}, "notes_on_the_results": {"notes": ["The rest of the states lies in shells that aren't named, such as most elements' outer s, or in no orbital, as between the atoms. At the conduction-band bottom it is so large that the named shells are a poor description. Most metals' empty p shells aren't projected on, so their neighbours' counts and shares take in part of that weight."]}, "run_times": {"this_property": ["Our DFT code, r²SCAN+U single point with density of states (20 atoms, 6×6×6 k-mesh, 13×13×13 k-mesh for the density of states, spin-polarised): 93 s on 16 vCPUs (AMD EPYC)."]}}